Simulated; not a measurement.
{"series": "Au adatoms on monolayer WSe₂, under strain", "what_changes": "the biaxial strain", "about": "These values are gathered from the members' own records, and the series may have further members that aren't given here. A pair of members is compared in the methods that have both. The methods disagree on it if two put it in opposite orders, each by more than any stated margin, and it's otherwise too close to tell if one is within that margin. Signs are counted likewise. A percentage is null where the mean size is within the margin. Agreement between methods doesn't show that they're right.", "quantities": [{"quantity": "barrier for hopping, in the easiest direction, in eV", "methods_and_checks": ["Plane-wave PAW in the DFT code. Sites and paths were searched on a learned potential that was corrected to each member's first method, and were converged in every semilocal one, while any hybrid's values are single points. A barrier for hopping is the highest saddle on the lowest route that was found from the adatom's lowest site to a copy of it, less that site's energy. On flat faces, mostly of metals, r²SCAN+rVV10's barriers have a median error of 26% against 87 measurements, which misses our mark of 20%. Only 9 of them weren't on metals."], "members": [{"member": "no strain", "r²SCAN+rVV10": 0.014, "rev-vdW-DF2": 0.048, "PBEsol": 0.102, "HSE06": 0.007}, {"member": "1.5% of biaxial tension", "r²SCAN+rVV10": 0.016, "rev-vdW-DF2": 0.047, "PBEsol": 0.102, "HSE06": 0.006}, {"member": "3% of biaxial tension", "r²SCAN+rVV10": 0.018, "rev-vdW-DF2": 0.045, "PBEsol": 0.103, "HSE06": 0.007}], "agreement": {"margin": 0.02, "all methods": {"on_each_member's_sign": {"agree": 0, "disagree": 0, "too_close_to_tell": 3}, "on_each_pair's_order": {"agree": 0, "disagree": 0, "too_close_to_tell": 3}}, "rev-vdW-DF2 against r²SCAN+rVV10": {"on_each_member's_sign": {"agree": 0, "disagree": 0, "too_close_to_tell": 3}, "on_each_pair's_order": {"agree": 0, "disagree": 0, "too_close_to_tell": 3}, "mean_difference": 0.0307, "mean_absolute_difference_as_percent_of_the_mean_size": null, "mean_absolute_difference_in_changes_between_members_as_percent_of_their_mean_size": null}, "PBEsol against r²SCAN+rVV10": {"on_each_member's_sign": {"agree": 0, "disagree": 0, "too_close_to_tell": 3}, "on_each_pair's_order": {"agree": 0, "disagree": 0, "too_close_to_tell": 3}, "mean_difference": 0.0863, "mean_absolute_difference_as_percent_of_the_mean_size": null, "mean_absolute_difference_in_changes_between_members_as_percent_of_their_mean_size": null}, "HSE06 against r²SCAN+rVV10": {"on_each_member's_sign": {"agree": 0, "disagree": 0, "too_close_to_tell": 3}, "on_each_pair's_order": {"agree": 0, "disagree": 0, "too_close_to_tell": 3}, "mean_difference": -0.00933, "mean_absolute_difference_as_percent_of_the_mean_size": null, "mean_absolute_difference_in_changes_between_members_as_percent_of_their_mean_size": null}}}, {"quantity": "adsorption energy, in eV", "methods_and_checks": ["Plane-wave PAW in the DFT code. Sites and paths were searched on a learned potential that was corrected to each member's first method, and were converged in every semilocal one, while any hybrid's values are single points. An adsorption energy is from the clean slab and the free atom, and is negative where the atom binds. Against 26 measured adsorption energies of metal atoms, nearly all on metals, r²SCAN+rVV10's median error is 26% (0.53 eV; always guessing the measured median gives 15%), and it binds too strongly in 21. That misses our mark of 10%."], "members": [{"member": "no strain", "r²SCAN+rVV10": -0.951, "rev-vdW-DF2": -0.866, "PBEsol": -1.014, "HSE06+D3(BJ)": -0.938}, {"member": "1.5% of biaxial tension", "r²SCAN+rVV10": -0.959, "rev-vdW-DF2": -0.873, "PBEsol": -1.025, "HSE06+D3(BJ)": -0.937}, {"member": "3% of biaxial tension", "r²SCAN+rVV10": -0.97, "rev-vdW-DF2": -0.883, "PBEsol": -1.039, "HSE06+D3(BJ)": -0.938}], "agreement": {"margin": 0.02, "all methods": {"on_each_member's_sign": {"agree": 3, "disagree": 0}, "on_each_pair's_order": {"agree": 0, "disagree": 0, "too_close_to_tell": 3}}, "rev-vdW-DF2 against r²SCAN+rVV10": {"on_each_member's_sign": {"agree": 3, "disagree": 0}, "on_each_pair's_order": {"agree": 0, "disagree": 0, "too_close_to_tell": 3}, "mean_difference": 0.086, "mean_absolute_difference_as_percent_of_the_mean_size": 9.0, "mean_absolute_difference_in_changes_between_members_as_percent_of_their_mean_size": null}, "PBEsol against r²SCAN+rVV10": {"on_each_member's_sign": {"agree": 3, "disagree": 0}, "on_each_pair's_order": {"agree": 0, "disagree": 0, "too_close_to_tell": 3}, "mean_difference": -0.066, "mean_absolute_difference_as_percent_of_the_mean_size": 6.9, "mean_absolute_difference_in_changes_between_members_as_percent_of_their_mean_size": null}, "HSE06+D3(BJ) against r²SCAN+rVV10": {"on_each_member's_sign": {"agree": 3, "disagree": 0}, "on_each_pair's_order": {"agree": 0, "disagree": 0, "too_close_to_tell": 3}, "mean_difference": 0.0223, "mean_absolute_difference_as_percent_of_the_mean_size": 2.3, "mean_absolute_difference_in_changes_between_members_as_percent_of_their_mean_size": null}}}]}